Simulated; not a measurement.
{"formula": "GdPdSi", "space_group": "Pmmn", "property": "relaxed structure and formation energy", "method": {"name": "r²SCAN", "program": "dft", "known_error": "On alloys and other crystals with few anions or none in our tests, it missed measured formation enthalpies by 0.05 eV per atom and volumes by 1.5% on average. Its competing phases and elements may have used any of our builds. Put on one zero, their energies agreed within 0.13 meV per atom in nine of ten, but about one magnetic run in fifty ended in another state."}, "notes": ["A learned potential took the relaxation's first steps, and DFT finished it. No distortion of lower symmetry was looked for, except any that an order of spins or orbitals brings, so the crystal may be unstable against one.", "The hull is built from a list of measured and predicted phases of these elements, in the same method. Most of those were relaxed by a learned potential and then loosely by DFT, which in a few left the potential's cell as it was.", "In our tests the cohesive energies of 22 transition metals missed by 0.4 eV per atom on average, and a compound carries its elements' errors in proportion.", "The states at the Fermi level are averaged over about 0.1 eV.", "A label such as Gd1 counts that element's sites, in the structure's order.", "r²SCAN can choose the wrong magnetic order in a metal."], "caution": "Some of these results are doubtful; see the notes after them.", "values": {"formation_energy_eV_per_atom": -0.99, "energy_above_hull_meV_per_atom": 0, "cohesive_energy_eV_per_atom": 5.25, "band_gap_eV": 0.0, "states_at_fermi_level_per_eV_per_atom": 0.32, "unenhanced_sommerfeld_coefficient_mJ_per_K2_per_mol_of_atoms": 0.76, "density_g_per_cm3": 8.44, "volume_Å3_per_atom": 19.13, "magnetic_order": "antiferromagnetic", "kind_of_order_is_decided_in_this_method": false, "net_moment_μB_per_formula_unit": 0.0, "dimensions_of_bonding": 3, "is_polar": false, "nearest_neighbours_Å": {"Pd–Si": 2.52, "Gd–Pd": 2.9, "Gd–Si": 2.98}, "neighbours": {"Gd1": "6 Si (4 at 2.98 and 2 at 3.01 Å), 6 Pd (2 at 3.21 and 4 at 3.22 Å) and 4 Gd (2 at 3.57 and 2 at 3.73 Å)", "Gd2": "6 Pd (2 at 3.08 and 4 at 3.11 Å), 6 Si at 3.13 Å and 4 Gd (2 at 3.62 and 2 at 3.73 Å)", "Gd3": "6 Pd at 2.90 to 3.14 Å, 6 Si at 3.03 to 3.23 Å and 4 Gd (1 at 3.57, 1 at 3.62 and 2 at 3.81 Å)", "Pd1": "3 Si (2 at 2.52 and 1 at 2.53 Å), 6 Gd at 2.90 to 3.21 Å and 1 Pd at 3.07 Å", "Pd2": "4 Si (2 at 2.53, 1 at 2.61 and 1 at 2.80 Å) and 6 Gd at 2.97 to 3.22 Å", "Si1": "4 Pd (3 at 2.53 and 1 at 2.80 Å) and 6 Gd at 3.01 to 3.19 Å", "Si2": "3 Pd (2 at 2.52 and 1 at 2.61 Å), 1 Si at 2.58 Å and 6 Gd at 2.98 to 3.23 Å"}, "lowest_mixture_of_other_formulas": [{"formula": "Gd2PdSi2", "space_group": "C2/m", "share_of_atoms": 0.556, "formation_energy_eV_per_atom": -0.941, "structure_is_by_analogy": true}, {"formula": "GdPd2Si", "space_group": "Pnma", "share_of_atoms": 0.444, "formation_energy_eV_per_atom": -0.959, "structure_is_by_analogy": true}], "energy_above_that_mixture_meV_per_atom": -41}, "structure": {"origin_choice": 2, "cell": {"a": 4.348, "b": 14.148, "c": 7.464}, "sites": [["Gd", "2a", 0.25, 0.25, 0.1991], ["Gd", "2b", 0.25, 0.75, 0.2077], ["Gd", "4e", 0.25, 0.0025, 0.2904], ["Pd", "4e", 0.25, 0.1416, 0.5764], ["Pd", "4e", 0.25, 0.5945, 0.9185], ["Si", "4e", 0.25, 0.1032, 0.9078], ["Si", "4e", 0.25, 0.6588, 0.5901]], "relaxed_in": "r²SCAN", "before_relaxation": {"source": "a calculated one from the Open Quantum Materials Database", "space_group": "Pmmn", "origin_choice": 2, "cell": {"a": 4.35, "b": 14.106, "c": 7.481}, "sites": [["Gd", "2a", 0.25, 0.25, 0.1993], ["Gd", "2b", 0.25, 0.75, 0.207], ["Gd", "4e", 0.25, 0.0021, 0.2916], ["Pd", "4e", 0.25, 0.142, 0.5772], ["Pd", "4e", 0.25, 0.5938, 0.918], ["Si", "4e", 0.25, 0.1032, 0.9084], ["Si", "4e", 0.25, 0.6584, 0.5904]]}}, "notes_on_the_results": {"notes": ["The formation energy is relative to ferromagnetic hcp Gd, fcc Pd (ferromagnetic in r²SCAN, unlike the real metal; the moments lower that metal by about 10 meV per Pd atom) and diamond Si.", "Another structure of this formula, one built by analogy with a form of GdPdSn, in space group Pnma, lies 31 meV per atom above the crystal.", "The relaxed crystal is itself among the listed phases, one built by analogy with a form of YPdSi.", "The magnetic order is undecided, since the lowest states are too close to rank with confidence."]}, "run_times": {"relaxation_and_ground_state": ["The learned potential PET-OMat, first guess at the structure, which DFT may not use (24 atoms): 9 s on 4 vCPUs (AMD EPYC).", "r²SCAN single point (24 atoms, 24 k-points, spin-polarised): 44 s on 4 vCPUs (AMD EPYC).", "r²SCAN single point, 64 runs (spin-polarised): from 22 s (24 atoms, 96 k-points, light settings) to 95 s (24 atoms, 216 k-points) on 16 vCPUs (AMD EPYC), summing to 49 min.", "r²SCAN relaxation, 2 runs (24 atoms, spin-polarised): 45 s (84 k-points, 5 steps) and 63 s (216 k-points, 4 steps) on 16 vCPUs (AMD EPYC).", "r²SCAN single point with band energies (24 atoms, 216 k-points, bands at 115 k-points, spin-polarised): 3.9 min on 16 vCPUs (AMD EPYC).", "Together these used 15 vCPU-hours."]}}